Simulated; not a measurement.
{"formula": "La7Pt2Au2", "space_group": "Imm2", "property": "orbital make-up of the electronic states", "method": {"name": "r²SCAN, with Löwdin's projections of the states", "program": "our DFT code", "known_error": "In our tests on 61 crystals, our DFT code and VASP agreed within 0.05 eV on a centre and 1 point on a share nine times in ten, but another choice of orbitals often changes a share by 10 to 60% of itself, and typically moves a centre by 0.1 eV, or by 0.3 for an early metal's d and 0.7 for a metal's p."}, "notes": ["Our DFT code projects the states on free atoms' orbitals, made orthogonal by Löwdin's method, and our own script averages over energy, so counts and shares are approximate.", "A shell's centre is the mean energy of the middle 80% of its filled states, over all its element's atoms, and its marks are the means around their 10% and 90% points. Its count includes its share of the bonds, so a formally empty shell has one too.", "Energies are from the Fermi level, and states are counted down to −12 eV, or −17 for La 5d. A shell may have gaps between its marks, so its centre is a mean and needn't be a level. Weight in a distant band can pull a mark far out, and the centre too.", "Densities of states are of both spins, and are converged to about 5%, except beside narrow peaks and in dips. Those at the Fermi level are averaged over about 0.1 eV, so beside a steep edge they take in its tail.", "The rest of the states lies in shells that aren't named, such as most elements' outer s, or in no orbital, as between the atoms. Most metals' empty p shells aren't projected on, so their neighbours' counts and shares take in part of that weight.", "The d shell of La is wide enough to take in part of the neighbours' states, so its weight in the filled states and at the Fermi level can be too high.", "The f shell of La is empty in the free atom, so its count is mixed in from other states, and its weight in the filled states and at the Fermi level depends much on the projection.", "These states are calculated without spin–orbit coupling, which would split Au 5d and Pt 5d.", "The remaining notes are on the crystal's structure and ground state.", "r²SCAN can give a metal moments that are too large, or that the real one lacks, and can choose the wrong order."], "structure": {"cell": {"a": 4.082, "b": 16.436, "c": 10.041}, "sites": [["La", "2a", 0, 0, 0], ["La", "4d", 0, 0.1067, 0.3664], ["La", "4d", 0, 0.307, 0.581], ["La", "4d", 0, 0.384, 0.2178], ["Pt", "2a", 0, 0, 0.6295], ["Pt", "2b", 0, 0.5, 0.7136], ["Au", "4d", 0, 0.2382, 0.8717]], "relaxed_in": "r²SCAN", "starting_structure": "a calculated one from the Alexandria database"}, "values": {"filled_shells": {"La 5d": {"electrons_per_atom": 2.2, "centre_eV": -1.73, "lower_mark_eV": -4.6, "upper_mark_eV": -0.2}, "La 4f": {"electrons_per_atom": 0.1, "centre_eV": -1.89, "lower_mark_eV": -4.6, "upper_mark_eV": -0.1}, "Pt 5d": {"electrons_per_atom": 8.9, "centre_eV": -3.54, "lower_mark_eV": -3.9, "upper_mark_eV": -3.2}, "Au 5d": {"electrons_per_atom": 9.5, "centre_eV": -5.05, "lower_mark_eV": -5.3, "upper_mark_eV": -4.7}}, "states_at_the_fermi_level_per_eV_per_atom": 0.95, "mean_states_per_eV_per_atom_in_ranges_from_the_fermi_level": {"−1.5 to 0 eV": 0.83, "−0.3 to 0 eV": 1.0, "0 to 0.3 eV": 0.9, "0 to 1.5 eV": 1.36}, "shares_at_the_fermi_level_percent": {"La 5d": 71, "La 4f": 8, "Pt 5d": 3, "Au 5d": 1, "the rest": 17}, "states_at_the_fermi_level_per_eV_per_atom_of_its_element": {"La 5d": 1.07, "La 4f": 0.11, "Pt 5d": 0.15, "Au 5d": 0.07}}, "ground_state": {"method": "r²SCAN", "program": "our DFT code", "energy_above_hull_meV_per_atom": 43, "magnetic_order": "ferromagnetic", "kind_of_order_is_decided_in_this_method": false}, "notes_on_the_results": {"notes": ["Within 1.5 eV of the Fermi level the density of states, per eV and atom and averaged over about 0.1 eV, is highest (2.09) at +1.45 eV. Within 1.5 eV of the Fermi level it is lowest (0.55) at the lower end of that range."]}, "run_times": {"this_property": ["Our DFT code, r²SCAN single point with density of states, 4 runs (11 atoms, 17×17×17 k-mesh for the density of states, spin-polarised): from 14 min (9×9×9 k-mesh) to 67 min (14×14×14 k-mesh) on 16 vCPUs (AMD EPYC), summing to 2.4 h."]}}